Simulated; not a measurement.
{"formula": "Ti4GeSi7", "space_group": "P-1", "property": "surface energy and work function", "of": {"face": "(1 1 0)", "termination": "TiGe, with Si at 0.10 Å beneath it as cut"}, "method": {"name": "r²SCAN on a slab", "program": "dft", "known_error": "In our r²SCAN tests, work functions were 0.2 eV too low on average and up to 0.7 (37 faces of 16 crystals), and five elements' mean surface energies within 21% of measurement; compounds' are untested."}, "notes": ["The surface stress is rough: in our test on one face of a metal, it went from 0.8 to 1.9 N/m with the mesh and the thickness.", "The slab is bare and stoichiometric. A learned potential (PET-OMat) chose its cut and starting positions, from which r²SCAN relaxed it. A reconstruction may have been missed, and no other thickness was tried."], "values": {"surface_energy_J_per_m2": 1.61, "work_function_eV": 4.47, "tensile_surface_stress_averaged_over_directions_N_per_m": 2.6, "outer_atoms_move_out_from_slab_middle_A": {"Ti": -0.21, "Ge": 0.21}}, "structure": {"cell": {"a": 7.152, "b": 7.91, "c": 7.931, "alpha": 89.77, "beta": 63.2, "gamma": 63.12}, "sites": [["Ti", "2i", 0.0044, 0.2903, 0.4467], ["Ti", "2i", 0.2472, 0.7085, 0.0511], ["Ti", "2i", 0.2579, 0.29, 0.9482], ["Ti", "2i", 0.4922, 0.7085, 0.553], ["Ge", "2i", 0.0746, 0.3806, 0.7202], ["Si", "2i", 0.062, 0.9993, 0.6249], ["Si", "2i", 0.175, 0.6223, 0.7817], ["Si", "2i", 0.1875, -0.0003, 0.8752], ["Si", "2i", 0.3129, 0.9994, 0.1247], ["Si", "2i", 0.3279, 0.3776, 0.2205], ["Si", "2i", 0.4295, 0.6127, 0.2782], ["Si", "2i", 0.4366, 0.0002, 0.3748]], "relaxed_in": "r²SCAN", "starting_structure": "an ordered model of a disordered alloy, made by putting other elements into a structure from the Materials Project or the Crystallography Open Database and relaxing it with the learned potential PET-OMat", "slab": {"atoms": 48, "thickness_A": 12.0, "surface_cell": {"a": 7.91, "b": 7.93, "gamma": 113.8}}}, "ground_state": {"method": "r²SCAN", "program": "dft", "energy_above_hull_meV_per_atom": 21, "magnetic_order": "none"}, "notes_on_the_results": {"notes": ["The cut breaks 17.4 Ti–Si (2.60 to 2.69 Å), 10.5 Ti–Ge (2.60 to 2.86 Å), 7.0 Si–Si (2.51 to 2.53 Å), 3.5 Ge–Si (2.44 Å) and 3.5 Ti–Ti (3.39 to 3.40 Å) bonds per nm², besides 3.5 Ge–Si (3.16 Å) contacts, for the two new faces together.", "Another cut of this face gives 1.7 J/m²."]}, "run_times": {"this_property": ["The learned potential PET-OMat, first guess at the structure, which DFT may not use (24 atoms): 11 s on 4 vCPUs (AMD EPYC).", "The learned potential PET-OMat, screening and relaxations of candidate slabs, 4 runs: from 84 s (at most 200 atoms, 5 faces) to 4.2 min (at most 112 atoms, 13 faces) on 16 vCPUs (AMD EPYC), summing to 9.3 min.", "r²SCAN relaxation in a fixed cell, 4 runs (48 atoms, cell with vacuum): from 35 s (30 k-points, 4 steps) to 49 s (30 k-points, 6 steps) on 16 vCPUs (AMD EPYC), summing to 2.7 min.", "r²SCAN single point, 7 runs: from 36 s (48 atoms, 49 k-points, cell with vacuum) to 72 s (48 atoms, 56 k-points, cell with vacuum) on 16 vCPUs (AMD EPYC), summing to 5.9 min.", "Together these used 4.8 vCPU-hours.", "These runs were for 4 cuts of its faces together."]}}